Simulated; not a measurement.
{"formula": "CaLa2TiO6", "space_group": "R-3", "property": "relaxed structure and formation energy", "method": {"name": "r²SCAN", "program": "dft", "known_error": "On oxides and halides in our tests, it missed measured formation enthalpies by 0.07 eV per atom and volumes by 1% on average. Its competing phases and elements may have used any of our builds. Put on one zero, their energies agreed within 0.13 meV per atom in nine of ten, but about one magnetic run in fifty ended in another state."}, "notes": ["A learned potential took the relaxation's first steps, and DFT finished it. No distortion of lower symmetry was looked for, except any that an order of spins or orbitals brings, so the crystal may be unstable against one.", "The hull is built from a list of measured and predicted phases of these elements, in the same method. Most of those were relaxed by a learned potential and then loosely by DFT, which in a few left the potential's cell as it was.", "In our tests the cohesive energies of 22 transition metals missed by 0.4 eV per atom on average, and a compound carries its elements' errors in proportion.", "Through its 6 O, Ca shares faces with 2 La, edges with 6 La, and corners with 6 Ti. Through its 9 O, La shares faces with 1 Ca and 1 Ti, edges with 3 Ca, 6 La and 3 Ti, and corners with 6 La. Through its 6 O, Ti shares faces with 2 La, edges with 6 La, and corners with 6 Ca.", "The relaxed crystal is itself among the listed phases, one from the Materials Project.", "In a wide-gap oxide of Ti, V, Nb, Ta, Mo or W, the gap in r²SCAN is typically 0 to 15% below the measured edge of absorption, by our tests."], "structure": {"cell": {"a": 5.851, "c": 13.756}, "sites": [["Ca", "3a", 0, 0, 0], ["La", "6c", 0, 0, 0.2596], ["Ti", "3b", 0, 0, 0.5], ["O", "18f", 0.0374, 0.421, 0.2495]], "relaxed_in": "r²SCAN", "before_relaxation": {"source": "a calculated one from the Materials Project", "space_group": "R-3", "cell": {"a": 5.882, "c": 13.868}, "sites": [["Ca", "3a", 0, 0, 0], ["La", "6c", 0, 0, 0.2592], ["Ti", "3b", 0, 0, 0.5], ["O", "18f", 0.0371, 0.4175, 0.2492]]}}, "values": {"formation_energy_eV_per_atom": -3.554, "energy_above_hull_meV_per_atom": 32, "cohesive_energy_eV_per_atom": 6.72, "band_gap_eV": 3.71, "gap_is_direct": false, "least_direct_gap_eV": 3.78, "density_g_per_cm3": 5.64, "volume_Å3_per_atom": 13.6, "magnetic_order": "none", "dimensions_of_bonding": 3, "is_polar": false, "nearest_neighbours_Å": {"Ti–O": 1.97, "Ca–O": 2.28, "La–O": 2.37}, "neighbours": {"Ca": "6 O at 2.28 Å [CaO₆ octahedron, angles 83 to 97°]", "La": "9 O (3 at 2.37, 3 at 2.70 and 3 at 3.11 Å) [3 more O at 3.51 Å]", "Ti": "6 O at 1.97 Å [TiO₆ octahedron]", "O": "1 Ti at 1.97 Å, 1 Ca at 2.28 Å and 3 La (1 at 2.37, 1 at 2.70 and 1 at 3.11 Å)"}, "shortest_distances_of_other_pairs_Å": {"La–Ti": 3.31, "Ca–La": 3.53, "La–La": 3.94}, "lowest_mixture_of_other_formulas": [{"formula": "La2TiO5", "space_group": "Pnma", "share_of_atoms": 0.8, "formation_energy_eV_per_atom": -3.678, "structure_is_from": "the Materials Project"}, {"formula": "CaO", "space_group": "Fm-3m", "share_of_atoms": 0.2, "formation_energy_eV_per_atom": -3.219, "structure_is_from": "the Materials Project"}], "energy_above_that_mixture_meV_per_atom": 32}, "notes_on_the_results": {"notes": ["The formation energy is relative to fcc Ca, double hcp La, ω-Ti (lower in r²SCAN than its usual form) and O₂ molecules.", "Another structure of this formula, one from our own calculations in space group P2_1/c, lies 26 meV per atom below the crystal. That structure has a formation energy of −3.580 eV per atom and 13.6 Å³ per atom, and is listed with 20 atoms in its primitive cell. On its own mesh of k-points, that structure's gap is 3.7 eV in r²SCAN.", "No moments survive from a start with parallel spins.", "The band gap is indirect, from the zone-boundary point k = (0.5, 0, 0.5) to the zone-boundary point k = (0, 0.5, 1). The least direct gap lies at Γ. Here k is in the reciprocal axes of the conventional cell."]}, "run_times": {"relaxation_and_ground_state": ["The learned potential PET-MAD, first guess at the structure, which DFT may not use (10 atoms): 22 s on 4 vCPUs (Intel Xeon).", "r²SCAN single point, 2 runs (10 atoms): 10 s (4×4×4 k-mesh, spin-polarised) and 14 s (7×7×7 k-mesh) on 4 vCPUs (AMD EPYC).", "r²SCAN relaxation (10 atoms, 4×4×4 k-mesh, 6 steps): 12 s on 4 vCPUs (AMD EPYC).", "r²SCAN single point with band energies, 3 runs (10 atoms, 4×4×4 k-mesh): from 9 s (bands at 19 k-points) to 14 s (bands at 90 k-points) on 4 vCPUs (AMD EPYC), summing to 34 s.", "Together these used 6.1 vCPU-minutes."]}}